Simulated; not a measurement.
{"defect": "a vacancy of O", "passivant": "F", "place": "1.2 Å into the amorphous In₃GaZn₂O₈ from interface 1, amorphous In₃GaZn₂O₈ under amorphous HfO₂", "stack": "amorphous HfO₂ on amorphous In₃GaZn₂O₈", "series": ["the passivants of one O vacancy (at O213, a vacancy of O) in a stack of amorphous HfO₂ on amorphous In₃GaZn₂O₈, by the passivant", "F at the O vacancy of amorphous In₃GaZn₂O₈ in a stack of amorphous HfO₂ on amorphous In₃GaZn₂O₈, by its depth at interface 1, amorphous In₃GaZn₂O₈ under amorphous HfO₂", "F, at the vacancy that O213 leaves in a stack of amorphous HfO₂ on amorphous InGa₃Zn₂O₈, and in stacks made from the same glass, by the channel's share of In among In and Ga"], "model": "The clean cell has 260 atoms and is 11.0 × 11.0 Å in the plane. It repeats 14 Å of amorphous In₃GaZn₂O₈ and 12 Å of amorphous HfO₂, with no vacuum. The periodic stack has 14 Å of amorphous In₃GaZn₂O₈ and 12 Å of amorphous HfO₂, with two abrupt interfaces and no hydrogen. Both glasses were melted and quenched together, with walls to keep their cations from mixing, on the learned potential NEP89, and then annealed on the learned potential PET-MAD, while a restraint kept the layers from polarising along the normal. This one was chosen from 8 that r²SCAN relaxed, by their energies, gaps, built-in fields and odd coordinations. It was quenched as InGaZnO₄, and In then replaced half of the Ga, evenly in depth and on the sites with more neighbours. r²SCAN aged it by keeping whichever of 812 local disturbances lowered it, and relaxed its atoms and its period at a fixed area. The glass rearranged on that replacement, with atoms moving by up to 2.3 Å, so a site may have other neighbours than in the InGaZnO₄ stack. The disorder of so small a cell leaves a built-in field of about 0.4 V/nm in the amorphous In₃GaZn₂O₈, in r²SCAN. It is one model of many possible local structures.", "method": "Plane-wave PAW DFT in our DFT code, with waves that fade out about a cutoff of 510 eV and end at 561, the one k-point (¼, ¼, ¼) and 0.01 eV of Gaussian smearing. The meta-GGA r²SCAN and the screened hybrid HSE06 each relaxed all the atoms, at a fixed lattice. The learned potential PET-MAD, which knows no charge, relaxed 40 starts of the bare defect and 44 with the passivant, and proposed their forms. Rough neutral single points, and then the relaxed states' orbitals, suggested which charges could be stable with the Fermi level between about -0.4 and 3.9 eV on HSE06's scale below. No charge past ±4 was tried, nor past ±2 in a cell that differs from the clean one only by an O atom or an added H. r²SCAN relaxed the likeliest forms, and any that were built by rule, with the charge +2, +1, 0 or −1 when bare and +1 or 0 with the passivant. In each charge that the bare defect or the passivated one held, it also relaxed any new form among the lowest two that another learned potential found from those forms and 32 or more distortions. For the bare and the passivated defect that search had two rounds, whose starts and forms are counted together, repeats included. The second had more and other distortions, and handed up to twice as many forms to r²SCAN. HSE06 relaxed the lowest of them, and further starts. Each charge's lowest state was then solved again with a free spin and a search for lower electronic states. A charge counts only if it stays at the defect, and its periodic images are removed by this study's own solution of Komsa and Pasquarello's model for layered dielectrics. The single points are only of the charges that HSE06 holds. So small a cell can't show a shallow level. A layer's band edges are calculated apart, in the same functional on a k-mesh, and lined up by the potential at its inner atoms. They are the bulk material's, and lack a thin layer's confinement, though a monolayer's are those of the lone sheet. A crystal's have r²SCAN's shift from spin–orbit coupling, which nothing else has, and a glass's lie in the tails of its bands. No energy has vibrations or temperature.", "known_errors": "Against 10 measured activation energies of H₂'s reaction with dangling bonds and of the H's loss, with zero-point terms, HSE06 was 0.35 eV off on average (16% of their size). That missed our marks, but beat predicting no change between like cases. The others' mean misses were: HISS 0.36 eV (17%), r²SCAN 0.39 eV (18%). At the Si and Ge of a channel, its barriers counted from H₂ in the gas were on average 0.33 eV too low (21%), and its energies to free an H atom 0.48 eV too high (18%). Some of the measured barriers count from H₂ dissolved in the oxide, which could move that first error by 0.1 eV (6%) either way. Those are all in Si, SiGe, SiC or SiO₂, and no other material's, passivant's or step's energy was checked. r²SCAN's anharmonic X–H stretches were on average 2.6% from 12 measured ones, some of them on free surfaces. That failed our check, as it did no better between like cases than predicting no change. Against 10 measured levels of dangling bonds at Si and SiC under SiO₂, HSE06 was 0.58 eV off on average (28% of the gap). That failed our check, as it did no better between like cases than predicting no change. On Si its +1/0 levels were on average 0.31 eV too low (28%), and its 0/−1 levels 0.13 eV too high (12%). On SiC those of a C adatom over a second-layer C, which may not be the measured centre, were 2.01 eV too high (62%). Against 46 measured levels of main-group defects in bulk crystals, placed in the middle of such stacks' channels, HSE06 gave a value for 43, and was 0.13 eV off on average (7% of the gap). That missed our marks, but beat predicting no change between like cases. Against 24 measured levels of transition metals placed likewise, HSE06 was 0.18 eV off on average (13% of the gap). That passed our check. Against 9 measured levels in insulators, which are less surely assigned, HSE06 gave a value for 7, and was 0.54 eV off on average (8% of the insulator's calculated gap), mostly too low. That missed our marks, but beat predicting no change between like cases. Against 36 measured valence offsets at insulators, HSE06 was 0.73 eV off on average (36% of their size), mostly too low. That missed our marks, but beat predicting no change between like cases. HSE06's isotropic hyperfine couplings were a median of 22% from 9 measured ones. That missed our marks, but beat predicting no change between like cases. A 4×4 k-mesh moved r²SCAN's formation energies of seven defects by up to 0.03 eV (about 1%) in a stack on Si that is 12 Å wide, and a Si vacancy's by 0.18 eV (about 5%) in one of 11 Å. The search for forms had one round unless the method says two, and it can miss a lower one, above all in a glass. After one round, a harder search put some charge over 0.1 eV lower in r²SCAN in 18 of 70 random defects, by 0.55 eV on average (19% of those formation energies) and up to 1.3. After two, a third round did so in 8 of 50 others, by 0.47 eV on average (23% of those formation energies) and up to 1.0. A state with fewer than two unpaired electrons had our DFT code's light search for lower electronic states, and its standard one lowered none of 180 such states. In 139 defects, VASP's r²SCAN levels on the same structures differed by 0.02 eV on average (0.8% of the first layer's HSE06 gap). In 73 cases drawn at random, a wider search from another seed found a passivated form over 0.1 eV lower in r²SCAN for 21, by up to 3.44 eV (74% of its binding energy). In 69 cases, VASP's r²SCAN binding energy on the same structures differed by 0.03 eV on average (0.5%).", "notes": ["The lone interstitial: In HSE06's charge −1 it brings the new bonds In5–O260, In6–F261, In25–F261, In27–O240, In36–O222, Zn49–O99 and Hf144–O195. Charge +1 is lower in part of the gap, with holes in a new bond between two of the stack's anions beside the F. At the valence edge only the ion is used, since such a glass can trap holes in that way by itself.", "Where a charge has rebonded, that goes into its binding and reaction energies too.", "Bare: In HSE06's charge +2 every held start rebonded, so that the defect left the site at which it was made, or spread into the glass. A level to a charge that stayed includes that rearrangement, which needn't be undone when the carrier returns.", "Bare: No vacancy was annealed. An ionic glass can close up around an ionised one, so charge +2 may reach lower forms, which would raise its levels. In two bulk cells of amorphous IGZO, anneals gained 0.5 to 0.9 eV, though much of that may have been the glass's own ageing.", "Bare: A level within about 1 eV of an edge of amorphous In₃GaZn₂O₈ may be that of a carrier which the glass traps by itself, beside the defect.", "Bare: At a level outside the gap of amorphous In₃GaZn₂O₈, one of the two charges would in time give its carrier to those bands. It stays at the defect here, since this thin cell's gap is wider or its own atoms hold it.", "With the passivant: Other charges were tried only in r²SCAN, which gave none that HSE06 took up. This cell can't show a shallow level."], "conventions": "Edges, levels and orbitals count from each functional's own valence edge of amorphous In₃GaZn₂O₈, where that layer comes nearest to the bare defect, though a lone interstitial inside that layer counts from the edge at its own place. A built-in field makes that edge vary with depth, which moves any energy that changes the charge. A binding energy is what it takes to remove the passivant, and a reaction energy is negative where passivation gives energy off. An energy at an edge or at mid-gap has the Fermi level there in amorphous In₃GaZn₂O₈, and each defect in its lowest held charge. Atoms keep their numbers in the clean stack, added ones follow those, and z runs across the layers. Each near atom is at its periodic image nearest the defect, so a bond may cross the cell's edge. An IAO charge is an atom's charge in our DFT code's intrinsic atomic orbitals.", "band_edges_eV": {"HSE06": {"amorphous In₃GaZn₂O₈": {"valence": 0.0, "conduction": 2.26}, "amorphous HfO₂": {"valence": -0.37, "conduction": 5.19}}, "HISS": {"amorphous In₃GaZn₂O₈": {"valence": 0.0, "conduction": 3.19}, "amorphous HfO₂": {"valence": -0.41, "conduction": 5.94}}, "TASK": {"amorphous In₃GaZn₂O₈": {"valence": 0.0, "conduction": 2.07}, "amorphous HfO₂": {"valence": -0.54, "conduction": 4.78}}, "r²SCAN": {"amorphous In₃GaZn₂O₈": {"valence": 0.0, "conduction": 1.18}, "amorphous HfO₂": {"valence": -0.46, "conduction": 3.98}}}, "binding_energy_eV": {"against a free F atom": {"with both in charge +1": {"HSE06": 5.46, "HISS": 5.79, "r²SCAN": 5.68}, "at the valence edge": {"HSE06": 2.51, "HISS": 2.25, "r²SCAN": 3.63}, "at mid-gap": {"HSE06": 3.64, "HISS": 3.85, "r²SCAN": 4.22}, "at the conduction edge": {"HSE06": 4.78, "HISS": 4.79, "r²SCAN": 4.81}}, "against interstitial F, as found at one place 5.4 Å into the amorphous In₃GaZn₂O₈": {"at the valence edge, with that as the fluoride ion": {"HSE06": 1.99, "r²SCAN": 1.81}, "at mid-gap, with that as the fluoride ion": {"HSE06": 1.99, "r²SCAN": 1.81}, "at the conduction edge, with that as the fluoride ion": {"HSE06": 1.99, "r²SCAN": 1.81}, "at mid-gap, with that in its lowest charge, which in HSE06 is +1": {"HSE06": 1.46, "r²SCAN": 1.81}}}, "reaction_energy_at_mid-gap_eV": {"exchanging atoms with F₂ molecules": {"HSE06": -2.87, "HISS": -3.2, "r²SCAN": -3.37}, "from HF, giving off 1/2 H₂": {"HSE06": 0.04, "HISS": -0.16, "r²SCAN": -0.55}}, "effect on the gap of amorphous In₃GaZn₂O₈": {"bare, it has the charge +2 across the gap, as a fixed charge or an ionised donor; with the passivant, it has the charge +1 across the gap, as a fixed charge or an ionised donor": ["HSE06", "r²SCAN"], "bare, it has a deep level in the gap, with a charge that has rebonded; with the passivant, it has the charge +1 across the gap, as a fixed charge or an ionised donor": ["HISS"]}, "lowest_held_charges_as_the_Fermi_level_rises_through_that_gap": {"bare": {"HSE06": ["+2"], "HISS": ["+2", "0"], "TASK": ["+2", "0"], "r²SCAN": ["+2"]}, "passivated": {"HSE06": ["+1"], "HISS": ["+1"], "r²SCAN": ["+1"]}}, "charge_transition_levels_eV": {"bare": {"+2/+1, which are never the lowest together in HSE06": {"HSE06": 2.95, "HISS": 3.54, "TASK": 2.56, "r²SCAN": 2.05}, "+2/0": {"HSE06": 2.29, "HISS": 2.86, "TASK": 1.75, "r²SCAN": 1.43}, "+1/0, which are never the lowest together in HSE06": {"HSE06": 1.64, "HISS": 2.19, "TASK": 0.93, "r²SCAN": 0.81}}, "passivated": "No deep level was found."}, "agreement_of_the_functionals": {"spread_of_the_binding_energy_at_mid-gap": "0.58 eV, or 16% of HSE06's binding energy", "all_give_the_reaction_with_the_elements_one_sign": true, "all_give_one_effect_on_the_gap": false}, "bare_at_mid-gap_in_HSE06": [{"charge": "+2", "net_spin_moment_mu_B": 0, "atoms": [{"atom": "In33", "bonds_angstrom": {"O209": 2.074, "O79": 2.13, "O114": 2.166, "O197": 2.194, "O72": 2.201}, "iao_charge": 1.19, "iao_charge_in_the_clean_stack": 1.19}, {"atom": "In21", "bonds_angstrom": {"O85": 1.984, "O227": 2.078, "O82": 2.086, "O237": 2.126}, "bond_angles_degrees": [81.6, 84.5, 90.4, 95.4, 101.3, 177.2], "iao_charge": 1.2, "iao_charge_in_the_clean_stack": 1.2}, {"atom": "Hf161", "bonds_angstrom": {"O76": 1.957, "O210": 2.036, "O229": 2.098, "O104": 2.12, "O72": 2.125}, "iao_charge": 1.6, "iao_charge_in_the_clean_stack": 1.62}, {"atom": "O72", "bonds_angstrom": {"Zn60": 1.987, "Hf161": 2.125, "In33": 2.201}, "bond_angles_degrees": [108.2, 112.6, 119.5], "iao_charge": -0.91, "iao_charge_in_the_clean_stack": -0.89}, {"atom": "Hf170", "bonds_angstrom": {"O139": 2.048, "O252": 2.065, "O255": 2.086, "O137": 2.087, "O229": 2.124, "O239": 2.268}, "iao_charge": 1.54, "iao_charge_in_the_clean_stack": 1.55}, {"atom": "Hf173", "bonds_angstrom": {"O136": 1.99, "O210": 2.055, "O243": 2.096, "O89": 2.147, "O139": 2.195, "O201": 2.201}, "iao_charge": 1.54, "iao_charge_in_the_clean_stack": 1.53}, {"atom": "O229", "bonds_angstrom": {"Hf161": 2.098, "Hf170": 2.124, "Hf146": 2.25}, "bond_angles_degrees": [105.4, 117.9, 135.4], "iao_charge": -0.83, "iao_charge_in_the_clean_stack": -0.8}], "distances_across_the_defect_angstrom": {"In33–In21": 3.44, "In33–Hf161": 3.6, "In21–Hf161": 4.19}, "new_bonds_angstrom": {"In33–O72": 2.2}, "broken_bonds_angstrom": {"O72–Hf170": 4.08, "Hf173–O229": 3.09}, "largest_move_of_a_host_atom_angstrom": {"within 5 Å": 1.97, "beyond": 0.2}, "included_correction_for_periodic_images_eV": 0.18}], "passivated_in_HSE06": [{"charge": "+1", "net_spin_moment_mu_B": 0, "atoms": [{"atom": "F261", "bonds_angstrom": {"In33": 2.083, "Hf161": 2.312}, "bond_angles_degrees": [124.1], "iao_charge": -0.51}], "new_bonds_angstrom": {"In33–F261": 2.08, "Hf161–F261": 2.31}, "largest_move_of_a_host_atom_angstrom": {"within 5 Å": 0.25, "beyond": 0.11}, "included_correction_for_periodic_images_eV": 0.06, "near_atoms_angstrom": {"F261": [0.0, 0.0, 0.0], "In33": [0.6, 0.89, -1.79], "Hf161": [-1.7, 0.81, 1.34], "O72": [0.1, 0.77, 2.35], "In21": [1.31, -2.1, 0.21], "O251": [-1.32, -1.65, -1.74], "Zn60": [1.88, 1.06, 1.88], "O104": [-2.54, 1.18, -0.68], "O76": [-2.74, -0.82, 0.78], "O82": [2.79, -1.03, -0.78], "O85": [-0.18, -2.83, 1.28], "Ga19": [-2.81, -0.59, -1.36], "O114": [0.56, 2.94, -1.16], "O259": [2.86, 1.79, 0.26], "O197": [1.06, -0.69, -3.15], "Zn41": [-2.06, -2.63, 1.07], "O209": [-0.7, 1.55, -3.22]}}], "higher_forms_with_the_passivant": {"charge +1": {"r²SCAN": [{"eV_higher": 0.29, "net_spin_moment_mu_B": 0, "new_bonds_angstrom": {"In21–F261": 2.19, "In33–F261": 2.14, "Zn60–O114": 2.04, "O114–Hf161": 2.25, "Hf161–F261": 2.41}, "broken_bonds_angstrom": {"In9–O121": 2.78, "In23–O114": 3.45, "In34–O114": 4.01, "Zn60–O109": 2.79}}, {"eV_higher": 0.86, "net_spin_moment_mu_B": 0, "new_bonds_angstrom": {"In21–O72": 2.14, "In29–O209": 2.24, "In33–F261": 2.22, "Hf161–F261": 2.02}, "broken_bonds_angstrom": {"In34–O209": 2.97, "O72–Hf170": 3.5}}]}}, "charges_tried_and_not_held_with_the_passivant": {"r²SCAN": {"0": "an electron lay in the stack's own empty states, wholly or in part"}}, "run_times": ["r²SCAN relaxation in our DFT code, 46 runs (259 to 261 atoms): 135 to 900 s each on 16 vCPUs (AMD EPYC, Intel Xeon).", "search of the defect's forms with the learned potential PET-MAD, 6 runs (259 to 261 atoms): 112 to 1,194 s each on 16 vCPUs (AMD EPYC, Intel Xeon).", "r²SCAN single point with a search for lower states in our DFT code, 10 runs (259 to 261 atoms): 171 to 366 s each on 32 vCPUs (AMD EPYC, Intel Xeon).", "r²SCAN rough single points on the proposed forms in our DFT code, 10 runs (259 to 261 atoms): 40 to 311 s each on 16 vCPUs (AMD EPYC, Intel Xeon).", "relaxations with a learned potential, and not DFT, 14 runs (259 to 261 atoms): 8 to 18 s each on one shared H100.", "HSE06 relaxation in our DFT code, 4 runs (260 to 261 atoms): 21 to 36 s each on one H200.", "HSE06 single point with a search for lower states in our DFT code, 2 runs (260 atoms): 1,199 to 2,659 s each on 32 vCPUs (AMD EPYC, AMD EPYC 9755).", "HSE06 relaxation in our DFT code, 5 runs (259 to 261 atoms): 315 to 2,275 s each on 32 vCPUs (AMD EPYC, AMD EPYC 9755).", "HSE06 single point with a search for lower states in our DFT code, 5 runs (259 to 261 atoms): 63 to 83 s each on one H100.", "HISS single point with a search for lower states in our DFT code, 3 runs (259 atoms): 82 to 107 s each on one H100.", "HISS single point with a search for lower states in our DFT code, 2 runs (260 atoms): 1,479 to 2,677 s each on 32 vCPUs (AMD EPYC, Intel Xeon).", "TASK single point with a search for lower states in our DFT code, 3 runs (259 atoms): 18 to 29 s each on one H100.", "TASK single point with a search for lower states in our DFT code (260 atoms): 177 s on 32 vCPUs (AMD EPYC).", "r²SCAN relaxation in our DFT code (260 atoms): 24 s on one H100.", "HSE06 relaxation in our DFT code, 2 runs (261 atoms): 48 to 52 s each on one H100.", "HSE06 single point with a search for lower states in our DFT code (261 atoms): 60 s on one H200."]}